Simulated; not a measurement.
{"formula": "ThTi2O6", "space_group": "C2/c", "property": "electronic permittivity and Born charges", "method": {"name": "HSE06 perturbation theory, with the ions held, on the structure from r²SCAN", "program": "dft", "known_error": "In our tests of HSE06 on 19 crystals without moments, the electronic permittivity was typically 2% from the measured one, and at worst 35% too low."}, "notes": ["The indices and the reflectance, at normal incidence, hold well below the gap and above the vibrations, and the polarisability is by Clausius and Mossotti's relation. A single permittivity is a mean over directions, and the single index and the reflectance follow from the mean electronic permittivity. The principal indices are listed lowest first, and the birefringence is their spread.", "Tensors have x along a and y in the plane of a and b, and a Born tensor is that of the atom at its site's listed position, with a row for each direction of the field. An element's sites are numbered in the structure's order.", "The structure's stability wasn't tested in HSE06.", "The values leave out spin–orbit coupling.", "The remaining notes are on the crystal's structure and ground state.", "In a wide-gap oxide of Ti, V, Nb, Ta, Mo or W, the gap in r²SCAN is typically 0 to 15% below the measured edge of absorption, by our tests."], "values": {"electronic_permittivity": 4.81, "refractive_index": 2.19, "principal_refractive_indices": [2.075, 2.231, 2.266], "birefringence": 0.191, "reflectance_below_the_gap": 0.14, "electronic_polarisability_Å3_per_formula_unit": 14.6, "electronic_permittivity_tensor": [[4.57, 0, -0.39], [0, 4.98, 0], [-0.39, 0, 4.87]], "born_charges_e": [{"site": "Th", "mean": 6.18, "tensor": [[6.88, 0, -0.03], [0, 5.85, 0], [-0.08, 0, 5.82]]}, {"site": "Ti", "mean": 5.14, "tensor": [[4.22, 0.25, -0.95], [0.13, 5.72, -0.2], [-0.89, 0.39, 5.48]]}, {"site": "O1", "mean": -2.74, "tensor": [[-2.39, 0.5, -0.16], [0.52, -2.43, 0.2], [-0.1, 0.17, -3.39]]}, {"site": "O2", "mean": -2.77, "tensor": [[-3.43, -0.71, 0.92], [-0.61, -3.39, 0.63], [0.93, 0.32, -1.48]]}, {"site": "O3", "mean": -2.73, "tensor": [[-1.83, -1.12, 0.2], [-1.12, -2.82, 0.1], [0.1, -0.12, -3.53]]}]}, "structure": {"cell": {"a": 10.824, "b": 8.594, "c": 5.199, "beta": 115.1}, "sites": [["Th", "4e", 0, 0.1904, 0.25], ["Ti", "8f", 0.2308, 0.4182, 0.9409], ["O", "8f", 0.1369, 0.0413, 0.6524], ["O", "8f", 0.1406, 0.2577, 0.0317], ["O", "8f", 0.1395, 0.411, 0.5326]], "relaxed_in": "r²SCAN", "starting_structure": "a measured one from the Crystallography Open Database"}, "ground_state": {"method": "r²SCAN", "program": "dft", "energy_above_hull_meV_per_atom": 2, "magnetic_order": "none"}, "run_times": {"this_property": ["HSE06 single point (18 atoms, 12 k-points): 12 s on 16 vCPUs (AMD EPYC).", "HSE06 DFPT permittivity and Born charges with their ground state (18 atoms, 12 k-points, further k-points of its own for the field's response): 64 s on 16 vCPUs (AMD EPYC).", "Together these used 20 vCPU-minutes."]}}